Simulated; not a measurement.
{"formula": "La4AlSnO", "space_group": "Cmcm", "property": "magnetic ground state among collinear orders", "method": {"name": "r²SCAN", "program": "dft", "known_error": "On metals with no moment on V to Ni or in an f shell in our tests, it told rightly whether a magnet has a net moment or is an antiferromagnet in 4 of 7, gave moments to 7 of 18 that have no magnetic order, and made weak magnets' moments several times too large. Its competing phases and elements may have used any of our builds. Put on one zero, their energies agreed within 0.13 meV per atom in nine of ten, but about one magnetic run in fifty ended in another state."}, "notes": ["The moments are spins alone, and a site's is that within a sphere whose radius is about 0.4 of its atom's shortest bond.", "A label such as La1 counts that element's sites, in the structure's order.", "The values with spin–orbit coupling rest on a further run, with no atom moved and the spins started along c. All the others leave it out.", "The polarisation is averaged over about 0.1 eV."], "caution": "Some of these results are doubtful; see the notes after them.", "values": {"magnetic_order": "ferromagnetic", "kind_of_order_is_decided_in_this_method": false, "net_moment_μB_per_formula_unit": 0.59, "magnetisation_T": 0.033, "site_moments_μB": {"La1": 0.13, "La2": 0.04}, "spin_polarisation_at_fermi_level_percent": 38, "with_spin_orbit": {"net_spin_moment_μB_per_formula_unit": 0.64}, "without_it_on_the_same_k_points": {"net_spin_moment_μB_per_formula_unit": 0.63}, "list_of_orders": [{"order": "parallel spins", "energy_meV_per_magnetic_atom": 0}, {"order": "no moments", "energy_meV_per_magnetic_atom": 15.4}]}, "structure": {"cell": {"a": 6.862, "b": 17.553, "c": 6.857}, "sites": [["La", "4c", 0, 0.0624, 0.25], ["La", "4c", 0, 0.4213, 0.25], ["La", "8d", 0.25, 0.25, 0], ["Al", "4c", 0, 0.8824, 0.25], ["Sn", "4c", 0, 0.6111, 0.25], ["O", "4c", 0, 0.2723, 0.25]], "relaxed_in": "r²SCAN", "starting_structure": "a calculated one from the Alexandria database"}, "ground_state": {"method": "r²SCAN", "program": "dft", "energy_above_hull_meV_per_atom": 83}, "notes_on_the_results": {"notes": ["By their coarse meshes of k-points, the list's energies can be several meV off.", "The magnetic order is undecided, since a rougher run with opposed spins, which are slight within the atomic spheres, ended near or below parallel spins and wasn't followed up. The values are for the lowest of the other states. DFT often gives a metal weak moments that the real one lacks, so this one's may not be real.", "No state is clearly lower than this one, of those found from seven collinear starts. The list's distances and energies, per magnetic atom, are from rougher runs with fewer k-points, on the structure relaxed from parallel spins. With the two compared states relaxed and with the full k-points, the best other state lies 10.0 meV per magnetic atom higher. Most of the moment lies outside the spheres of the atoms that count as magnetic, so these energies aren't couplings between those atoms' spins. One rougher run, whose opposed spins are slight within the atomic spheres, ended 3.7 meV per magnetic atom above parallel spins, and isn't counted among the other states. So parallel spins may lead by less or not at all. The atoms that count as magnetic here are 1/4 of the La."]}}